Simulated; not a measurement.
{"material": "amorphous Zr₁O₁.₄₅N₀.₃₆ on Ge", "family": "amorphous insulators on silicon, germanium and other cubic channels", "design": {"channel": "Ge", "host": "Zr", "guest": null, "share": 0.3, "nitrogen": 0.2}, "what": "one periodic stack of amorphous Zr₁O₁.₄₅N₀.₃₆ and Ge(001), with two interfaces", "formula": "Zr45Ge88N20O76", "method": "A stack is periodic, with two abrupt interfaces on Ge(001), and has no native oxide, interlayer, hydrogen or fixed charge. The insulator has just enough extra anions to take the electrons of the faces' cut bonds. The insulator was melted and quenched between the faces by the learned potential PET-MAD, with every mass set to 25 u, under restraints that keep the channel whole, its back bonds free of anions, the anions apart and the film unpolarised. Then r²SCAN relaxed it for up to about eight steps at one k-point, with the channel's inner planes held, and lined up the two sides by the potentials at their atoms. The insulator's edges are medians over 6 cells of the glass alone, which PET-MAD quenched and r²SCAN relaxed. They are from PBE0 with 1/ε∞ of exact exchange, in one snapshot of PET-MAD's zero-point and 300 K vibrations. The channel's edges are HSE06's at r²SCAN's lattice, with the valence edge raised as spin–orbit coupling raises r²SCAN's. The code is our DFT code, but for the channel's lattice and spin–orbit shift and the glass's ε∞, which are VASP's.", "check_against_measurements": {"summary": "This method failed its check, against internal photoemission from one group on 12 channels and photoemission from seven groups on silicon. Between channels, a change in the insulator's conduction edge over the channel's valence edge was 0.68 eV off (root mean square), where 0.5 was allowed and predicting no change gives 0.70. A change of insulator was 0.69 eV off for electrons, against 0.64, and 0.87 for holes, against 0.92. Without silica, both were about twice as far off as predicting no change. Against internal photoemission, the conduction edges of insulators other than silica lay 0.5 eV too low on silicon, on average, and 0.5 eV too high on germanium. Barriers for holes were 0.7 eV too high on average, and Al₂O₃'s and HfO₂'s on silicon 0.9 to 2.3 eV too high. Nine of the alloy channels weren't compared, SiGe among them. The channel's gap, which the barrier for electrons subtracts, is unchecked, as are the density, the permittivity and the bonds.", "properties": {}}, "caveats": ["The potential feels no long-range field, and it sets where the ions near the interface end up, and so the interface's dipole. Melting eight pairs again in r²SCAN moved their mean barriers by up to 0.7 eV, and the standard errors leave that out.", "A stack has a gap if r²SCAN gives it over 0.3 eV at its one k-point. The others are averaged in, and the mean is unsound if they are the majority.", "By our own rule, a cell is partly crystallised if its cations' strongest Bragg peak is over half a perfect crystal's. Glassy ones have 0.15 to 0.4 of it, and some lie between.", "The hybrid's gaps of these glasses can miss those of real films by about 2 eV either way. Silica's is 9.9 eV against a measured 8.9 (Afanas'ev and Stesmans, 2000)."], "this_stack": {"electron_barrier_ev": 1.561, "hole_barrier_ev": 1.96, "r2scan_gap_at_one_k_point_ev": 0.549}, "mean_of_all_stacks": {"electron_barrier_ev": 1.757, "hole_barrier_ev": 1.764, "percent_with_a_gap": 70.0}, "partly_crystallised": false, "strongest_bragg_peak_of_the_cations": 0.264, "mean_atom_of_the_channel_faces": {"bonds_to_insulator_anions": 1.938, "bonds_to_insulator_cations": 0.0, "bonds_along_the_face": 0.0, "share_with_under_four_bonds": 0.125}, "largest_force_left_ev_angstrom": 0.084, "quench_ps": 13.8, "structure_from_learned_potential": {"lattice_angstrom": [[11.361, 0.0, 0.0], [0.0, 11.361, 0.0], [0.0, 0.0, 31.89]], "sites_fractional": [["Ge", 0.0521, 0.0161, 0.4426], ["Ge", 0.2459, 0.2448, 0.4521], ["Ge", 0.9998, 0.5067, 0.4315], ["Ge", 0.2819, 0.7812, 0.4479], ["Ge", 0.471, 0.9844, 0.4436], ["Ge", 0.8285, 0.2833, 0.4629], ["Ge", 0.5268, 0.5275, 0.4401], ["Ge", 0.7441, 0.7186, 0.4456], ["Ge", 0.14, 0.3745, 0.4006], ["Ge", 0.3827, 0.1412, 0.4027], ["Ge", 0.1446, 0.8735, 0.3963], ["Ge", 0.3853, 0.6394, 0.3998], ["Ge", 0.6477, 0.3704, 0.4091], ["Ge", 0.8935, 0.1315, 0.4076], ["Ge", 0.6323, 0.8772, 0.4068], ["Ge", 0.8647, 0.6238, 0.3917], ["Ge", 0.0064, 0.2526, 0.3574], ["Ge", 0.26, 0.0098, 0.3554], ["Ge", 0.0031, 0.7546, 0.3555], ["Ge", 0.2582, 0.5072, 0.3573], ["Ge", 0.5129, 0.2597, 0.3593], ["Ge", 0.7566, 0.0076, 0.3614], ["Ge", 0.5087, 0.7615, 0.3561], ["Ge", 0.7431, 0.4915, 0.3543], ["Ge", 0.125, 0.125, 0.3117], ["Ge", 0.375, 0.375, 0.3117], ["Ge", 0.125, 0.625, 0.3117], ["Ge", 0.375, 0.875, 0.3117], ["Ge", 0.625, 0.125, 0.3117], ["Ge", 0.875, 0.375, 0.3117], ["Ge", 0.625, 0.625, 0.3117], ["Ge", 0.875, 0.875, 0.3117], ["Ge", 0.0, 0.0, 0.2672], ["Ge", 0.25, 0.25, 0.2672], ["Ge", 0.0, 0.5, 0.2672], ["Ge", 0.25, 0.75, 0.2672], ["Ge", 0.5, 0.0, 0.2672], ["Ge", 0.75, 0.25, 0.2672], ["Ge", 0.5, 0.5, 0.2672], ["Ge", 0.75, 0.75, 0.2672], ["Ge", 0.125, 0.375, 0.2227], ["Ge", 0.375, 0.125, 0.2227], ["Ge", 0.125, 0.875, 0.2227], ["Ge", 0.375, 0.625, 0.2227], ["Ge", 0.625, 0.375, 0.2227], ["Ge", 0.875, 0.125, 0.2227], ["Ge", 0.625, 0.875, 0.2227], ["Ge", 0.875, 0.625, 0.2227], ["Ge", 0.0, 0.25, 0.1781], ["Ge", 0.25, 0.0, 0.1781], ["Ge", 0.0, 0.75, 0.1781], ["Ge", 0.25, 0.5, 0.1781], ["Ge", 0.5, 0.25, 0.1781], ["Ge", 0.75, 0.0, 0.1781], ["Ge", 0.5, 0.75, 0.1781], ["Ge", 0.75, 0.5, 0.1781], ["Ge", 0.125, 0.125, 0.1336], ["Ge", 0.375, 0.375, 0.1336], ["Ge", 0.125, 0.625, 0.1336], ["Ge", 0.375, 0.875, 0.1336], ["Ge", 0.625, 0.125, 0.1336], ["Ge", 0.875, 0.375, 0.1336], ["Ge", 0.625, 0.625, 0.1336], ["Ge", 0.875, 0.875, 0.1336], ["Ge", 0.0006, 0.0043, 0.091], ["Ge", 0.2464, 0.2551, 0.0865], ["Ge", 0.0004, 0.5043, 0.0856], ["Ge", 0.2514, 0.7473, 0.0876], ["Ge", 0.4997, 0.0057, 0.0886], ["Ge", 0.7521, 0.2462, 0.0892], ["Ge", 0.5025, 0.498, 0.0865], ["Ge", 0.7425, 0.7515, 0.0863], ["Ge", 0.1377, 0.3921, 0.0375], ["Ge", 0.3792, 0.1323, 0.0436], ["Ge", 0.1212, 0.8837, 0.047], ["Ge", 0.3981, 0.646, 0.0424], ["Ge", 0.628, 0.3593, 0.0423], ["Ge", 0.8929, 0.137, 0.0457], ["Ge", 0.629, 0.8949, 0.0413], ["Ge", 0.8624, 0.6218, 0.0407], ["Ge", 0.9961, 0.2725, 0.9973], ["Ge", 0.2686, 0.9876, 0.002], ["Ge", 0.9657, 0.7846, 0.0055], ["Ge", 0.2991, 0.4994, 0.9948], ["Ge", 0.4836, 0.2618, 0.9912], ["Ge", 0.782, 0.0098, 0.9986], ["Ge", 0.4951, 0.8132, 0.9868], ["Ge", 0.7712, 0.4584, 0.9956], ["O", 0.7725, 0.074, 0.6624], ["Zr", 0.0404, 0.2886, 0.7452], ["Zr", 0.8966, 0.376, 0.6465], ["Zr", 0.0457, 0.6004, 0.7483], ["N", 0.6896, 0.6718, 0.7096], ["O", 0.6815, 0.4881, 0.9517], ["N", 0.3392, 0.8551, 0.9778], ["O", 0.9747, 0.2015, 0.6225], ["Zr", 0.8503, 0.6672, 0.6702], ["Zr", 0.597, 0.5493, 0.6704], ["O", 0.0427, 0.9258, 0.4873], ["O", 0.1492, 0.1252, 0.4663], ["N", 0.3772, 0.2238, 0.7033], ["O", 0.5948, 0.8269, 0.8413], ["O", 0.1709, 0.8072, 0.8952], ["Zr", 0.2639, 0.3289, 0.8039], ["N", 0.7967, 0.7941, 0.6282], ["O", 0.6762, 0.8635, 0.7636], ["N", 0.4175, 0.4027, 0.9756], ["O", 0.5484, 0.3934, 0.5456], ["N", 0.6018, 0.933, 0.687], ["O", 0.74, 0.1055, 0.9546], ["O", 0.286, 0.2915, 0.504], ["O", 0.956, 0.1787, 0.8885], ["O", 0.3273, 0.0659, 0.5472], ["O", 0.0584, 0.2878, 0.5478], ["Zr", 0.2173, 0.7418, 0.9484], ["N", 0.4567, 0.6733, 0.6767], ["O", 0.5582, 0.6907, 0.958], ["Zr", 0.1938, 0.7374, 0.8402], ["O", 0.7007, 0.0855, 0.7903], ["N", 0.9389, 0.2723, 0.7966], ["Zr", 0.057, 0.1408, 0.8355], ["O", 0.024, 0.4621, 0.6092], ["Zr", 0.3599, 0.317, 0.6489], ["O", 0.8064, 0.4947, 0.5507], ["Zr", 0.8283, 0.2627, 0.9137], ["N", 0.8773, 0.3541, 0.9705], ["O", 0.4301, 0.6958, 0.7608], ["O", 0.2194, 0.078, 0.9595], ["O", 0.7297, 0.9392, 0.8862], ["O", 0.4167, 0.474, 0.4732], ["O", 0.3491, 0.3539, 0.8648], ["O", 0.9296, 0.4127, 0.4732], ["O", 0.5599, 0.903, 0.9415], ["N", 0.4095, 0.2144, 0.7983], ["Zr", 0.9513, 0.8617, 0.6033], ["Zr", 0.71, 0.0317, 0.7261], ["O", 0.6332, 0.2003, 0.7143], ["O", 0.1228, 0.3393, 0.8485], ["O", 0.9188, 0.7285, 0.7278], ["Zr", 0.6446, 0.2099, 0.6469], ["O", 0.0584, 0.8189, 0.5569], ["O", 0.091, 0.5673, 0.8623], ["O", 0.3474, 0.8388, 0.8326], ["N", 0.1693, 0.1848, 0.7777], ["Zr", 0.6823, 0.5144, 0.8543], ["O", 0.6314, 0.6238, 0.466], ["Zr", 0.4731, 0.7012, 0.8254], ["O", 0.505, 0.4543, 0.7117], ["O", 0.6384, 0.6118, 0.8014], ["O", 0.312, 0.6072, 0.8426], ["N", 0.2912, 0.5751, 0.9404], ["Zr", 0.287, 0.1946, 0.9207], ["Zr", 0.5487, 0.7868, 0.7183], ["O", 0.5195, 0.8591, 0.6053], ["Zr", 0.222, 0.2122, 0.5602], ["Zr", 0.2112, 0.9271, 0.5309], ["Zr", 0.4162, 0.7056, 0.6068], ["Zr", 0.9621, 0.0971, 0.6748], ["Zr", 0.5101, 0.2618, 0.8524], ["O", 0.0453, 0.9545, 0.6461], ["O", 0.9202, 0.0306, 0.8173], ["O", 0.5589, 0.0867, 0.6134], ["Zr", 0.9815, 0.4416, 0.8301], ["O", 0.2679, 0.4625, 0.6706], ["O", 0.1389, 0.9656, 0.8161], ["N", 0.1095, 0.4416, 0.7695], ["N", 0.3552, 0.9122, 0.4706], ["O", 0.2961, 0.3667, 0.5839], ["O", 0.8954, 0.5605, 0.788], ["Zr", 0.1702, 0.8378, 0.6739], ["O", 0.9942, 0.5219, 0.689], ["O", 0.6889, 0.1862, 0.8743], ["O", 0.5337, 0.3538, 0.6375], ["N", 0.7626, 0.2943, 0.61], ["O", 0.0693, 0.6363, 0.4487], ["N", 0.8279, 0.3873, 0.8636], ["Zr", 0.3907, 0.4478, 0.5349], ["Zr", 0.3325, 0.0234, 0.8225], ["Zr", 0.7463, 0.9383, 0.8243], ["O", 0.3027, 0.9495, 0.6624], ["O", 0.8475, 0.7479, 0.485], ["O", 0.9061, 0.2728, 0.6987], ["Zr", 0.6744, 0.9295, 0.6289], ["O", 0.5708, 0.4041, 0.888], ["O", 0.3618, 0.9929, 0.7626], ["Zr", 0.2655, 0.0986, 0.7259], ["O", 0.377, 0.6084, 0.5573], ["O", 0.1885, 0.6602, 0.7095], ["N", 0.5369, 0.6268, 0.8795], ["O", 0.2077, 0.7625, 0.4968], ["Zr", 0.0091, 0.9087, 0.7762], ["O", 0.8444, 0.2213, 0.5136], ["O", 0.2278, 0.1258, 0.8656], ["O", 0.3611, 0.4352, 0.7667], ["O", 0.1932, 0.3368, 0.9303], ["O", 0.0259, 0.724, 0.6457], ["O", 0.1314, 0.9238, 0.7263], ["N", 0.7706, 0.5104, 0.648], ["Zr", 0.6732, 0.4455, 0.5854], ["O", 0.3068, 0.8618, 0.5785], ["Zr", 0.7743, 0.6936, 0.77], ["N", 0.4749, 0.1834, 0.9396], ["Zr", 0.5007, 0.2998, 0.7502], ["O", 0.8496, 0.9999, 0.5835], ["Zr", 0.3568, 0.57, 0.7218], ["O", 0.058, 0.7139, 0.9689], ["O", 0.0978, 0.0638, 0.5577], ["O", 0.0521, 0.584, 0.531], ["Zr", 0.0217, 0.7349, 0.4996], ["Zr", 0.97, 0.4452, 0.5436], ["O", 0.5639, 0.5845, 0.6081], ["N", 0.6227, 0.3386, 0.8043], ["O", 0.1098, 0.1661, 0.698], ["O", 0.7694, 0.6543, 0.8803], ["Zr", 0.1321, 0.567, 0.6467], ["Zr", 0.9373, 0.1476, 0.5637], ["O", 0.8935, 0.007, 0.7294], ["Zr", 0.5977, 0.0574, 0.9151], ["Zr", 0.2228, 0.4696, 0.8896], ["Zr", 0.514, 0.5218, 0.9344], ["O", 0.8686, 0.8869, 0.9784], ["O", 0.4741, 0.0748, 0.8641], ["O", 0.8657, 0.8162, 0.805], ["O", 0.3012, 0.1662, 0.6188], ["Zr", 0.6488, 0.7648, 0.9007], ["O", 0.247, 0.6956, 0.6314], ["Zr", 0.3888, 0.0039, 0.6068], ["Zr", 0.768, 0.243, 0.8172], ["O", 0.0918, 0.7395, 0.788]]}, "structure_after_r2scan": {"lattice_angstrom": [[11.361, 0.0, 0.0], [0.0, 11.361, 0.0], [0.0, 0.0, 31.89]], "sites_fractional": [["Ge", 0.0413, 0.0085, 0.4415], ["Ge", 0.2314, 0.2343, 0.4519], ["Ge", 0.9886, 0.4955, 0.431], ["Ge", 0.2721, 0.7754, 0.448], ["Ge", 0.4627, 0.9741, 0.4407], ["Ge", 0.8156, 0.274, 0.4604], ["Ge", 0.5185, 0.5204, 0.4407], ["Ge", 0.7327, 0.7097, 0.4455], ["Ge", 0.1329, 0.3686, 0.4007], ["Ge", 0.378, 0.1392, 0.404], ["Ge", 0.1387, 0.8701, 0.3962], ["Ge", 0.3788, 0.6331, 0.401], ["Ge", 0.6422, 0.3675, 0.4098], ["Ge", 0.8873, 0.1266, 0.4067], ["Ge", 0.6274, 0.8699, 0.4057], ["Ge", 0.858, 0.6189, 0.3921], ["Ge", 0.0021, 0.2482, 0.3567], ["Ge", 0.2577, 0.0061, 0.3557], ["Ge", 0.9987, 0.75, 0.3554], ["Ge", 0.2538, 0.5029, 0.3573], ["Ge", 0.5091, 0.2559, 0.3591], ["Ge", 0.7511, 0.003, 0.3603], ["Ge", 0.5019, 0.7546, 0.356], ["Ge", 0.7384, 0.4867, 0.3537], ["Ge", 0.125, 0.125, 0.3117], ["Ge", 0.375, 0.375, 0.3117], ["Ge", 0.125, 0.625, 0.3117], ["Ge", 0.375, 0.875, 0.3117], ["Ge", 0.625, 0.125, 0.3117], ["Ge", 0.875, 0.375, 0.3117], ["Ge", 0.625, 0.625, 0.3117], ["Ge", 0.875, 0.875, 0.3117], ["Ge", 0.0, 0.0, 0.2672], ["Ge", 0.25, 0.25, 0.2672], ["Ge", 0.0, 0.5, 0.2672], ["Ge", 0.25, 0.75, 0.2672], ["Ge", 0.5, 0.0, 0.2672], ["Ge", 0.75, 0.25, 0.2672], ["Ge", 0.5, 0.5, 0.2672], ["Ge", 0.75, 0.75, 0.2672], ["Ge", 0.125, 0.375, 0.2227], ["Ge", 0.375, 0.125, 0.2227], ["Ge", 0.125, 0.875, 0.2227], ["Ge", 0.375, 0.625, 0.2227], ["Ge", 0.625, 0.375, 0.2227], ["Ge", 0.875, 0.125, 0.2227], ["Ge", 0.625, 0.875, 0.2227], ["Ge", 0.875, 0.625, 0.2227], ["Ge", 0.0, 0.25, 0.1781], ["Ge", 0.25, 0.0, 0.1781], ["Ge", 0.0, 0.75, 0.1781], ["Ge", 0.25, 0.5, 0.1781], ["Ge", 0.5, 0.25, 0.1781], ["Ge", 0.75, 0.0, 0.1781], ["Ge", 0.5, 0.75, 0.1781], ["Ge", 0.75, 0.5, 0.1781], ["Ge", 0.125, 0.125, 0.1336], ["Ge", 0.375, 0.375, 0.1336], ["Ge", 0.125, 0.625, 0.1336], ["Ge", 0.375, 0.875, 0.1336], ["Ge", 0.625, 0.125, 0.1336], ["Ge", 0.875, 0.375, 0.1336], ["Ge", 0.625, 0.625, 0.1336], ["Ge", 0.875, 0.875, 0.1336], ["Ge", 0.0002, 0.0026, 0.0918], ["Ge", 0.2452, 0.2515, 0.088], ["Ge", 0.9952, 0.5051, 0.0859], ["Ge", 0.2494, 0.7474, 0.0885], ["Ge", 0.5003, 0.0035, 0.0891], ["Ge", 0.7497, 0.2492, 0.0894], ["Ge", 0.5006, 0.4981, 0.0871], ["Ge", 0.7418, 0.75, 0.0866], ["Ge", 0.137, 0.3898, 0.0399], ["Ge", 0.3708, 0.1224, 0.0452], ["Ge", 0.1166, 0.8778, 0.0482], ["Ge", 0.3906, 0.6412, 0.0432], ["Ge", 0.6188, 0.356, 0.0427], ["Ge", 0.8812, 0.1247, 0.0464], ["Ge", 0.6223, 0.886, 0.0409], ["Ge", 0.8557, 0.6179, 0.0396], ["Ge", 0.9751, 0.2828, 0.0075], ["Ge", 0.2632, 0.9724, 0.0034], ["Ge", 0.9625, 0.7804, 0.0066], ["Ge", 0.2928, 0.4956, 0.9966], ["Ge", 0.4698, 0.2542, 0.9949], ["Ge", 0.7708, 0.0004, 0.998], ["Ge", 0.4854, 0.7967, 0.9893], ["Ge", 0.7583, 0.453, 0.9948], ["O", 0.7474, 0.0558, 0.6622], ["Zr", 0.018, 0.2651, 0.7471], ["Zr", 0.8775, 0.3579, 0.6469], ["Zr", 0.0228, 0.5828, 0.7486], ["N", 0.6675, 0.6503, 0.7085], ["O", 0.6713, 0.4666, 0.9491], ["N", 0.3295, 0.8391, 0.9787], ["O", 0.9554, 0.1878, 0.6235], ["Zr", 0.8256, 0.6488, 0.669], ["Zr", 0.5728, 0.5296, 0.6686], ["O", 0.0233, 0.9182, 0.4861], ["O", 0.136, 0.1156, 0.4674], ["N", 0.3553, 0.2076, 0.7012], ["O", 0.5744, 0.8186, 0.8413], ["O", 0.1563, 0.799, 0.8948], ["Zr", 0.2373, 0.3196, 0.8034], ["N", 0.7723, 0.778, 0.6275], ["O", 0.6529, 0.846, 0.7623], ["N", 0.4135, 0.3999, 0.9806], ["O", 0.5241, 0.374, 0.5469], ["N", 0.5769, 0.9161, 0.6862], ["O", 0.7219, 0.0957, 0.9555], ["O", 0.262, 0.2853, 0.5042], ["O", 0.9257, 0.1712, 0.8891], ["O", 0.2997, 0.0574, 0.5474], ["O", 0.0293, 0.2777, 0.548], ["Zr", 0.2092, 0.7294, 0.9462], ["N", 0.4331, 0.6557, 0.6758], ["O", 0.5505, 0.6764, 0.9594], ["Zr", 0.1827, 0.7637, 0.836], ["O", 0.6783, 0.069, 0.7904], ["N", 0.9162, 0.252, 0.7982], ["Zr", 0.0328, 0.1251, 0.8362], ["O", 0.9992, 0.4456, 0.6087], ["Zr", 0.3398, 0.3049, 0.6477], ["O", 0.7808, 0.4796, 0.5486], ["Zr", 0.803, 0.2589, 0.9141], ["N", 0.8677, 0.3441, 0.9724], ["O", 0.4091, 0.6815, 0.7594], ["O", 0.2082, 0.0565, 0.9607], ["O", 0.7063, 0.9321, 0.8857], ["O", 0.4093, 0.4644, 0.4738], ["O", 0.3262, 0.3496, 0.8628], ["O", 0.9153, 0.4024, 0.4724], ["O", 0.5466, 0.8927, 0.944], ["N", 0.3849, 0.2028, 0.7989], ["Zr", 0.9245, 0.8472, 0.6016], ["Zr", 0.6847, 0.0146, 0.7259], ["O", 0.6078, 0.1828, 0.7133], ["O", 0.1007, 0.3152, 0.8493], ["O", 0.8959, 0.7086, 0.7269], ["Zr", 0.6237, 0.1929, 0.646], ["O", 0.0376, 0.8116, 0.5559], ["O", 0.0554, 0.5251, 0.8722], ["O", 0.3389, 0.849, 0.8298], ["N", 0.1486, 0.165, 0.7803], ["Zr", 0.6633, 0.5099, 0.8555], ["O", 0.6187, 0.6196, 0.4671], ["Zr", 0.4501, 0.6945, 0.8246], ["O", 0.4776, 0.4352, 0.7095], ["O", 0.6165, 0.6006, 0.8023], ["O", 0.2854, 0.622, 0.8386], ["N", 0.2787, 0.5582, 0.9411], ["Zr", 0.2805, 0.161, 0.9195], ["Zr", 0.5275, 0.7675, 0.717], ["O", 0.4914, 0.8453, 0.6042], ["Zr", 0.1936, 0.2031, 0.5602], ["Zr", 0.1805, 0.923, 0.5314], ["Zr", 0.3928, 0.6896, 0.6062], ["Zr", 0.9358, 0.0788, 0.6744], ["Zr", 0.4863, 0.2573, 0.8517], ["O", 0.0181, 0.9366, 0.6452], ["O", 0.9015, 0.0087, 0.8179], ["O", 0.5334, 0.0725, 0.6133], ["Zr", 0.9604, 0.4249, 0.8314], ["O", 0.2431, 0.4445, 0.6701], ["O", 0.1203, 0.9406, 0.8135], ["N", 0.0853, 0.4223, 0.7707], ["N", 0.3443, 0.9096, 0.4674], ["O", 0.2731, 0.3541, 0.5838], ["O", 0.8727, 0.5442, 0.7888], ["Zr", 0.1431, 0.8168, 0.6713], ["O", 0.9703, 0.5037, 0.6883], ["O", 0.6614, 0.1778, 0.8751], ["O", 0.5165, 0.3383, 0.6365], ["N", 0.746, 0.273, 0.6076], ["O", 0.0632, 0.6166, 0.4523], ["N", 0.8013, 0.3753, 0.863], ["Zr", 0.3695, 0.4335, 0.5339], ["Zr", 0.3032, 0.0308, 0.8167], ["Zr", 0.7256, 0.9218, 0.8235], ["O", 0.2751, 0.9422, 0.6635], ["O", 0.8341, 0.7375, 0.4857], ["O", 0.884, 0.2545, 0.6992], ["Zr", 0.6475, 0.9123, 0.6281], ["O", 0.5481, 0.3974, 0.8876], ["O", 0.3362, 0.9846, 0.7576], ["Zr", 0.2474, 0.0702, 0.7149], ["O", 0.352, 0.5935, 0.5571], ["O", 0.1637, 0.6404, 0.7088], ["N", 0.513, 0.621, 0.8802], ["O", 0.1932, 0.7608, 0.4965], ["Zr", 0.9836, 0.8879, 0.7742], ["O", 0.8179, 0.2121, 0.5113], ["O", 0.1974, 0.1017, 0.8667], ["O", 0.3402, 0.4223, 0.7665], ["O", 0.189, 0.3051, 0.9331], ["O", 0.0016, 0.7067, 0.6441], ["O", 0.1042, 0.8941, 0.7242], ["N", 0.7471, 0.4902, 0.6469], ["Zr", 0.6522, 0.4269, 0.5845], ["O", 0.2742, 0.8551, 0.5803], ["Zr", 0.7526, 0.6748, 0.7688], ["N", 0.4618, 0.1726, 0.9452], ["Zr", 0.4764, 0.2848, 0.7493], ["O", 0.8255, 0.988, 0.5834], ["Zr", 0.3328, 0.5544, 0.7214], ["O", 0.0541, 0.7065, 0.9704], ["O", 0.0685, 0.0571, 0.558], ["O", 0.0246, 0.5805, 0.5349], ["Zr", 0.0082, 0.7245, 0.4989], ["Zr", 0.9454, 0.4368, 0.5423], ["O", 0.5407, 0.5683, 0.607], ["N", 0.5986, 0.3217, 0.8026], ["O", 0.0831, 0.1406, 0.6999], ["O", 0.748, 0.6474, 0.8813], ["Zr", 0.1082, 0.548, 0.646], ["Zr", 0.9034, 0.1426, 0.5645], ["O", 0.8683, 0.9887, 0.7293], ["Zr", 0.5768, 0.0488, 0.916], ["Zr", 0.1955, 0.4412, 0.8943], ["Zr", 0.4985, 0.5118, 0.9348], ["O", 0.8678, 0.8849, 0.9795], ["O", 0.4331, 0.0824, 0.871], ["O", 0.8417, 0.7974, 0.8037], ["O", 0.2716, 0.1537, 0.6192], ["Zr", 0.6262, 0.7587, 0.9007], ["O", 0.2247, 0.6779, 0.6315], ["Zr", 0.3618, 0.9931, 0.606], ["Zr", 0.7434, 0.2291, 0.8177], ["O", 0.066, 0.7203, 0.7884]]}, "definitions": "The barrier for holes is the channel's valence edge less the insulator's, and that for electrons is the insulator's conduction edge less the channel's. By our own rule, the glass's valence edge passes over one filled level for every 20 anions, which in oxides usually puts it 0.2 to 0.7 eV under the highest, and with nitrogen can put it further. Its conduction edge passes over up to as many empty levels that are spread over fewer than ten atoms.", "run_times": ["r²SCAN and HSE06 on the channel's crystal in our DFT code (8 atoms): 44 s on 16 vCPUs (Intel Xeon).", "melt, quench and vibrations of the glass with PET-MAD, 6 runs (101 atoms): 2,112 to 2,162 s each on 4 vCPUs (AMD EPYC).", "r²SCAN relaxation of the glass in our DFT code, 6 runs (101 atoms): 88 to 740 s each on 16 vCPUs (AMD EPYC).", "levels of the glass in our DFT code, once with HSE06 and twice with dielectric-dependent PBE0, 6 runs (101 atoms): 194 to 850 s each on 16 vCPUs (AMD EPYC, Intel Xeon).", "melt and quench of the insulator on the channel with PET-MAD, 10 runs (229 atoms): 577 to 1,479 s each on 16 vCPUs (AMD EPYC, Intel Xeon).", "r²SCAN relaxation of the stack in our DFT code, 10 runs (229 atoms): 229 to 652 s each on 16 vCPUs (AMD EPYC, Intel Xeon)."]}